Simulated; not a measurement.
{"formula": "Hf3Pt3As4", "space_group": "I-43d", "property": "band gap under pressure", "method": {"name": "r²SCAN, from cells of slightly less and more volume with the shape and atoms relaxed, at 0 K", "program": "dft", "known_error": "In our tests of r²SCAN on nine mostly stiff crystals without moments, the gap's dE/d ln V was on average 1.0 eV from the measured one and its dE/dP 7 meV per GPa, though a soft crystal's error per GPa can be many times that."}, "notes": ["The slopes leave out spin–orbit coupling, which can change them.", "The remaining notes are on the crystal's structure and ground state.", "The gap in r²SCAN is typically 20 to 30% too narrow, by our tests.", "With spin–orbit coupling a gap in r²SCAN is usually too narrow, so it needn't be nearer the real one than the gap without."], "caution": "Some of these results are doubtful; see the notes after them.", "values": {"gap_slope_with_pressure_meV_per_GPa": null, "gap_slope_with_log_volume_eV": null, "least_direct_gap_slope_with_log_volume_eV": -1.75, "hydrostatic_bulk_modulus_GPa": 160}, "structure": {"cell": {"a": 9.01}, "sites": [["Hf", "12a", 0.375, 0, 0.25], ["Pt", "12b", 0.875, 0, 0.25], ["As", "16c", 0.0913, 0.0913, 0.0913]], "relaxed_in": "r²SCAN", "starting_structure": "a calculated one from the Open Quantum Materials Database"}, "ground_state": {"method": "r²SCAN", "program": "dft", "energy_above_hull_meV_per_atom": 102, "band_gap_eV": 1.34, "band_gap_with_spin_orbit_eV": 1.24, "magnetic_order": "none"}, "notes_on_the_results": {"notes": ["With 2% less and more volume (steps of 0.02 in ln V), and the shape and atoms relaxed, the pressure changes by +3.35 and −3.06 GPa, which is a bulk modulus of 160 GPa.", "The r²SCAN gap changes by +22 meV when squeezed and by −46 meV when stretched. Those make no single slope, as the bottom of the conduction bands moves to another k-point when stretched. The squeezed side alone gives a dE/d ln V of −1.12 eV and the stretched side −2.28, and neither counts as a result.", "The least direct gap changes by +34 meV when squeezed and by −36 meV when stretched, so its dE/d ln V is −1.75 eV and its dE/dP is 10.9 meV per GPa.", "The remaining notes are on the crystal's structure and ground state.", "The ground state's band edges weren't searched for again with spin–orbit coupling, so its gap with that may be too wide."]}, "run_times": {"this_property": ["r²SCAN relaxation in a fixed cell, 3 runs (20 atoms, 5×5×5 k-mesh, 2 steps): 11 to 21 s each on 16 vCPUs, summing to 50 s.", "r²SCAN single point with band energies, 3 runs (20 atoms, 3×3×3 k-mesh): from 30 s (bands at 12 k-points) to 32 s (bands at 13 k-points) on 4 vCPUs (Intel Xeon), summing to 93 s.", "Together these used 20 vCPU-minutes."]}}